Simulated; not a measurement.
{"formula": "EuPd2P2", "space_group": "I4/mmm", "property": "orbital make-up of the electronic states", "method": {"name": "r²SCAN, with Löwdin's projections of the states", "program": "our DFT code", "known_error": "In our tests on 61 crystals, our DFT code and VASP agreed within 0.05 eV on a centre and 1 point on a share nine times in ten, but another choice of orbitals often changes a share by 10 to 60% of itself, and typically moves a centre by 0.1 eV, or by 0.3 for an early metal's d and 0.7 for a metal's p."}, "notes": ["Our DFT code projects the states on free atoms' orbitals, made orthogonal by Löwdin's method, and our own script averages over energy, so counts and shares are approximate.", "A shell's centre is the mean energy of the middle 80% of its filled states, over all its element's atoms, and its marks are the means around their 10% and 90% points. Its count includes its share of the bonds, so a formally empty shell has one too.", "Energies are from the Fermi level, and states are counted down to −12 eV, or −17 for Eu 5d and P 3p. A shell may have gaps between its marks, so its centre is a mean and needn't be a level. Weight in a distant band can pull a mark far out, and the centre too.", "Densities of states are of both spins, and are converged to about 5%, except beside narrow peaks and in dips. Those at the Fermi level are averaged over about 0.1 eV, so beside a steep edge they take in its tail.", "The rest of the states lies in shells that aren't named, such as most elements' outer s, or in no orbital, as between the atoms. Most metals' empty p shells aren't projected on, so their neighbours' counts and shares take in part of that weight.", "The d shell of Eu is wide enough to take in part of the neighbours' states, so its weight in the filled states and at the Fermi level can be too high.", "These states are calculated without spin–orbit coupling, which would split Eu 4f.", "The remaining notes are on the crystal's structure and ground state.", "r²SCAN puts Eu's filled 4f levels too high, which narrows the gap of a compound of divalent Eu or closes it, and its volume can be 5% too small.", "r²SCAN can choose the wrong magnetic order in a metal."], "caution": "The crystal's structure or ground state is in some doubt; see the notes after the results.", "structure": {"cell": {"a": 4.176, "c": 9.816}, "sites": [["Eu", "2a", 0, 0, 0], ["Pd", "4d", 0, 0.5, 0.25], ["P", "4e", 0, 0, 0.3876]], "relaxed_in": "r²SCAN", "starting_structure": "a calculated one from the Materials Project"}, "values": {"filled_shells": {"Eu 5d": {"electrons_per_atom": 1.8, "centre_eV": null, "lower_mark_eV": null, "upper_mark_eV": -0.6}, "Eu 4f": {"electrons_per_atom": 6.8, "centre_eV": -0.39, "lower_mark_eV": -0.6, "upper_mark_eV": -0.2}, "Pd 4d": {"electrons_per_atom": 9.2, "centre_eV": -3.56, "lower_mark_eV": -5.6, "upper_mark_eV": -1.4}, "P 3p": {"electrons_per_atom": 3.5, "centre_eV": -4.59, "lower_mark_eV": -7.3, "upper_mark_eV": -1.0}}, "states_at_the_fermi_level_per_eV_per_atom": 0.5, "mean_states_per_eV_per_atom_in_ranges_from_the_fermi_level": {"−1.5 to 0 eV": 1.44, "−0.3 to 0 eV": 1.09, "0 to 0.3 eV": 0.41, "0 to 1.5 eV": 0.26}, "shares_at_the_fermi_level_percent": {"Eu 4f": 38, "P 3p": 22, "Pd 4d": 22, "Eu 5d": 11, "the rest": 7}, "states_at_the_fermi_level_per_eV_per_atom_of_its_element": {"Eu 5d": 0.27, "Eu 4f": 0.94, "Pd 4d": 0.27, "P 3p": 0.28}}, "ground_state": {"method": "r²SCAN", "program": "our DFT code", "energy_above_hull_meV_per_atom": 0, "magnetic_order": "antiferromagnetic"}, "notes_on_the_results": {"notes": ["Part of Eu 5d lies far down, among the s bands, which pull its lower mark down to −11.7 eV, and can pull its centre too, which comes out at −3.97 eV, so neither is given as a value.", "Within 1.5 eV of the Fermi level the density of states, per eV and atom and averaged over about 0.1 eV, is highest (4.86) at −0.40 eV. It stays above half of that from −0.53 to −0.28 eV. Within 1.5 eV of the Fermi level it is lowest (0.19) at +1.00 eV.", "The remaining notes are on the crystal's structure and ground state.", "Learned potentials relaxed some other structures of this formula and put them higher, and DFT didn't calculate them, so one may still be lower."]}, "run_times": {"this_property": ["Our DFT code, r²SCAN single point with density of states (10 atoms, 9×9×9 k-mesh, 17×17×17 k-mesh for the density of states, spin-polarised): 3.8 min on 16 vCPUs (AMD EPYC)."]}}